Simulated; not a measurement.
{"formula": "BPN3H9", "space_group": "P2_1/c", "property": "band gap under pressure", "method": {"name": "r²SCAN+rVV10, from cells of slightly less and more volume with the shape and atoms relaxed, at 0 K", "program": "dft", "known_error": "In our tests of r²SCAN on nine mostly stiff crystals without moments, the gap's dE/d ln V was on average 1.0 eV from the measured one and its dE/dP 7 meV per GPa, though a soft crystal's error per GPa can be many times that."}, "notes": ["Its molecules, chains or layers are only weakly bound to one another, so the modulus, and any slope per GPa, is rough.", "The remaining notes are on the crystal's structure and ground state.", "In a crystal of molecules, the gap in r²SCAN+rVV10 was typically 35 to 45% narrower than by G₀W₀ in our tests."], "structure": {"cell": {"a": 9.066, "b": 9.203, "c": 5.987, "beta": 100.39}, "sites": [["B", "4e", 0.2297, 0.0369, 0.0546], ["P", "4e", 0.2453, 0.5489, 0.8456], ["N", "4e", 0.0891, 0.6395, 0.8572], ["N", "4e", 0.2971, 0.083, 0.5333], ["N", "4e", 0.3717, 0.6737, 0.9492], ["H", "4e", -0.0076, 0.5956, 0.7724], ["H", "4e", 0.0785, 0.6908, 1.0037], ["H", "4e", 0.1425, 0.1376, 0.0565], ["H", "4e", 0.18, 0.5524, 0.412], ["H", "4e", 0.2522, 0.1828, 0.4936], ["H", "4e", 0.3015, 0.0593, 0.7004], ["H", "4e", 0.3547, 0.0792, 0.0397], ["H", "4e", 0.359, 0.7325, 0.3584], ["H", "4e", 0.4802, 0.6388, 0.9645]], "relaxed_in": "r²SCAN+rVV10", "starting_structure": "a measured one from the Crystallography Open Database"}, "values": {"gap_slope_with_pressure_meV_per_GPa": 161, "gap_slope_with_log_volume_eV": -1.81, "least_direct_gap_slope_with_log_volume_eV": -2.03, "hydrostatic_bulk_modulus_GPa": 11.3}, "ground_state": {"method": "r²SCAN+rVV10", "program": "dft", "energy_above_hull_meV_per_atom": 88, "band_gap_eV": 5.58, "magnetic_order": "none"}, "notes_on_the_results": {"notes": ["With 2% less and more volume (steps of 0.02 in ln V), and the shape and atoms relaxed, the pressure changes by +0.24 and −0.21 GPa, which is a bulk modulus of 11.3 GPa. Each 1% of volume changes a by 0.40%, b by 0.31% and c by 0.26%, and the angles too.", "The r²SCAN+rVV10 gap changes by +36 meV when squeezed and by −36 meV when stretched, so dE/d ln V is −1.81 eV and dE/dP is 161.0 meV per GPa.", "The least direct gap changes by +42 meV when squeezed and by −40 meV when stretched, so its dE/d ln V is −2.03 eV and its dE/dP is 180.6 meV per GPa.", "The remaining notes are on the crystal's structure and ground state.", "Its volume ends 10% smaller than in the measured structure from which it began. The calculation leaves out thermal and zero-point expansion."]}, "run_times": {"this_property": ["r²SCAN+rVV10 relaxation in a fixed cell, 9 runs (56 atoms, 84 k-points): from 28 s (4 steps) to 51 s (8 steps) on 16 vCPUs, summing to 5.8 min.", "r²SCAN+rVV10 single point with band energies, 3 runs (56 atoms, 24 k-points, bands at 29 k-points): 13 to 16 s each on 16 vCPUs (Intel Xeon), summing to 42 s.", "Together these used 1.7 vCPU-hours."]}}